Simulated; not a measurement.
{"film": "borosilicate glass with four B to 15 Si", "guest": "Al", "charge": "0", "method": "Plane-wave PAW DFT in our DFT code, at Γ, in fixed periodic cells with one added atom of the guest. Many starts were proposed by a learned potential, and r²SCAN found every structure here, with a cutoff of 330 eV, coarse grids and a held total spin. Energies are single points at those structures, with a free spin and the program's search for lower electronic states, in r²SCAN, r²SCAN+rVV10 and PBEsol at 570 eV, and in HSE06 and DD-PBE0 at 510 eV. (The cutoffs are smooth, and the program's warnings quote their upper ends, 10% higher.) Another method may prefer another site, spin or path than r²SCAN's. DD-PBE0 is PBE0 with 1/ε∞ of exact exchange, here 0.47. A full shell with a wide gap was tested for a magnetic state only in r²SCAN. There is no spin–orbit coupling, and no thermal or zero-point term. A cell's highest filled and lowest empty Kohn–Sham levels are given where they lie at the guest, shifted for its images, which can put them outside the gap.", "cells": "The film is modelled by 5 periodic cells, with no surface, which were chosen from 12 for a low energy and a wide gap. Each was built from chosen groups, with no dangling bond, by Wooten, Winer and Weaire's bond switching on our own rough springs, at a chosen 2.12 g/cm³, so its chemistry is assumed, and a deposited film has more defects. The learned potential PET-MAD-S 1.6 then relaxed each, with or without a brief anneal, and kept whichever of 40 or more local disturbances lowered it, and r²SCAN+rVV10 relaxed it to zero stress. This record uses 2 of them.", "check_against_measurements": "This film and charge haven't been checked. In the method's main check, which it missed, singly charged ions' barriers in SiO₂ and As₂Se₃ were about a quarter too low. Six looser comparisons were from 56% too low to 31% too high, and four disputed or doubtful measurements were missed by factors of 2 to 9.", "known_errors": "Cells' barriers scatter by a median 21% of their mean. A missed chain leaves a barrier too high, and a missed site too low. Searched twice as hard from another seed, 11 barriers under 2.8 eV moved by a mean of 7% (37% at worst). Higher ones are usually too high: 11 moved by a mean of 12% (39% at worst), mostly downwards. The RPA, at r²SCAN's structures, differed from 113 full shells' barriers by a mean of 4%, and VASP's r²SCAN from 14 barriers by 1%. In cells four times as large, 9 barriers at charge +1 moved by a mean of 1.4%, and 3 other saddles weren't found again. Real films have rarer and deeper traps, and other defects, than a few small cells do.", "film_alone": {"atoms_in_a_cell": {"Si": 30, "B": 8, "O": 72}, "density_g_per_cm3": 2.11, "r²SCAN_permittivity_at_Γ_as_a_median_of_three_cells": {"static": 3.62, "optical": 2.11}, "gap_at_Γ_eV": {"r²SCAN": 6.36, "r²SCAN+rVV10": 6.22, "PBEsol": 5.68, "HSE06": 7.48, "DD-PBE0": 10.54}}, "definitions": "A cell's barrier is the highest top on the lowest chain of hops found that takes the guest from its lowest site to a site at least 10 Å away, and counts from the lowest site. The search, in r²SCAN, pulled the guest from the low sites in many directions, ran elastic bands between some of them, converged the saddles that mattered, and relaxed to both sides of each. The other methods were run only at the first site and r²SCAN's one or two highest tops, so they can miss their own highest. It's that atom's own barrier, with no field and no other defect. The charge is the whole cell's, and the barrier has no correction for its images. The film's strain energy is that of its atoms as they stand, with the guest taken away, over the untouched film. Its lasting change compares the last site with the first, each emptied and relaxed. Two of the film's atoms count as bonded up to 0.33 Å over their covalent radii's sum, unless both are Si, Ge, B or P and they share two or more N, O or C neighbours. A bond is listed as broken or made only if their distance also changes by over 0.5 Å, and a metal's contacts with metals, Si or Ge aren't listed.", "this_charge's_mean_energy_over_the_stablest_at_mid-gap_eV": {"r²SCAN": 0.69, "HSE06": 1.06}, "mean_barrier_eV": {"r²SCAN": 2.26, "r²SCAN+rVV10": 2.21, "PBEsol": 1.88, "HSE06": 2.23, "DD-PBE0": 2.47}, "methods_spread_percent_of_r²SCAN's": 26, "methods_agree_on_the_cells'_order": true, "rates": {"about": "log₁₀ of the rate a second of such a move, from each method's mean barrier, with an assumed prefactor of 10¹³ a second, no field, and the film and the charge unchanged. An error of 0.2 eV is 1.5 powers of ten at 400 °C.", "100 °C": {"r²SCAN": -17.5, "r²SCAN+rVV10": -16.8, "PBEsol": -12.4, "HSE06": -17.1, "DD-PBE0": -20.4, "r²SCAN's_slowest_and_fastest_cells": [-20.3, -14.8]}, "400 °C": {"r²SCAN": -3.9, "r²SCAN+rVV10": -3.5, "PBEsol": -1.1, "HSE06": -3.7, "DD-PBE0": -5.5, "r²SCAN's_slowest_and_fastest_cells": [-5.4, -2.4]}}, "by_cell": {"cell 1": {"search": "8 paths that a learned potential proposed, 253 pulls (42 of them drawing together atoms of the film that had lost a bond) and 20 bands met 107 sites and 24 converged saddles, in 15,253 force calls, of which the last 4,156 gained little or nothing.", "barrier_eV": {"r²SCAN": 2.06, "r²SCAN+rVV10": 2.0, "PBEsol": 1.65, "HSE06": 1.96, "DD-PBE0": 2.12}, "r²SCAN": {"lowest_site": {"film's_bonds_changed": {"broken": {"Si–O": 1, "B–O": 1}, "made": {"Si–B": 1}}, "neighbours_Å": "O 1.71, O 1.75, O 2.20", "guest's_Bader_charge_e": 1.82, "cell's_moment_μB": 1.0, "guest's_Hirshfeld_moment_μB": 0.72, "highest_filled_level": {"over_the_film's_valence_edge_eV": 3.13, "share_on_the_guest": 0.67}, "lowest_empty_level": {"over_the_film's_valence_edge_eV": 5.54, "share_on_the_guest": 0.52}, "film's_strain_energy_eV": 7.82, "atoms_within_3.6_Å_of_the_guest_xyz": "O 0.76 -0.60 -1.42; O -1.69 -0.44 -0.07; O -0.48 2.09 -0.49; B -2.47 -1.26 -0.78; B 0.48 -1.24 -2.57; O -1.44 1.84 1.96; Si -1.67 2.61 0.55; Si 0.44 2.92 -1.62; O -1.97 -2.42 -1.35; O -0.05 -3.40 1.07; O 2.18 -2.20 1.79"}, "highest_top": {"distance_from_the_lowest_site_Å": 2.2, "film's_bonds_changed_since_then": {"made": {"Si–O": 1, "B–O": 1}}, "neighbours_Å": "O 1.95", "guest's_Bader_charge_e": 0.77, "cell's_moment_μB": 1.0, "guest's_Hirshfeld_moment_μB": 0.24, "film's_strain_energy_eV": 0.86, "atoms_within_3.6_Å_of_the_guest_xyz": "O -1.12 -0.25 -1.58; O 0.36 2.67 0.69; B -0.31 -1.03 -2.58; O -1.05 -2.73 0.55; O -2.93 -0.86 0.84; O 1.62 -2.84 -0.02; O 0.66 -0.30 -3.25; Si 0.43 -3.19 1.03; O -0.23 -2.41 -2.41; Si -2.60 0.04 -2.29; Si 0.16 3.50 -0.70; O 0.70 -2.52 2.45"}, "hops": [{"top_eV": 1.78, "neighbours_at_the_top_Å": "O 1.69, O 2.12, O 2.26", "next_site_eV": 1.57, "neighbours_there_Å": "O 1.74", "guest_moves_Å": 2.6, "film's_largest_move_Å": 1.6, "lesser_sites_passed": 1}, {"top_eV": 2.04, "neighbours_at_the_top_Å": "O 1.80", "next_site_eV": 1.81, "neighbours_there_Å": "O 1.88", "guest_moves_Å": 0.8, "film's_largest_move_Å": 1.3}, {"top_eV": 2.06, "neighbours_at_the_top_Å": "O 1.95", "next_site_eV": 1.07, "neighbours_there_Å": "O 1.97", "guest_moves_Å": 0.7, "film's_largest_move_Å": 0.6}, {"top_eV": 1.4, "neighbours_at_the_top_Å": "none (the nearest is O at 2.87)", "next_site_eV": 1.12, "neighbours_there_Å": "O 2.25, B 2.39", "guest_moves_Å": 5.5, "film's_largest_move_Å": 0.7, "lesser_sites_passed": 3}, {"top_eV": 1.74, "neighbours_at_the_top_Å": "O 2.45", "next_site_eV": 1.53, "neighbours_there_Å": "O 2.11, B 2.44", "guest_moves_Å": 5.9, "film's_largest_move_Å": 1.1, "lesser_sites_passed": 1}, {"top_eV": 1.82, "neighbours_at_the_top_Å": "B 2.29, O 2.32, O 2.40", "next_site_eV": 1.59, "neighbours_there_Å": "O 1.93", "guest_moves_Å": 2.5, "film's_largest_move_Å": 0.5}], "film's_bonds_changed_at_the_end": {"broken": {"Si–B": 1}, "made": {"Si–O": 1, "B–O": 1}}, "lasting_change_in_the_film_eV": 0.0}}, "cell 2": {"search": "9 paths that a learned potential proposed, 395 pulls (51 of them drawing together atoms of the film that had lost a bond) and 16 bands met 179 sites and 50 converged saddles, in 24,363 force calls, of which the last 4,070 gained little or nothing.", "barrier_eV": {"r²SCAN": 2.46, "r²SCAN+rVV10": 2.42, "PBEsol": 2.11, "HSE06": 2.5, "DD-PBE0": 2.83}, "r²SCAN": {"lowest_site": {"film's_bonds_changed": {"broken": {"Si–O": 2}}, "neighbours_Å": "O 1.69, O 1.71, O 1.81, O 1.82", "guest's_Bader_charge_e": 2.59, "cell's_moment_μB": 1.0, "guest's_Hirshfeld_moment_μB": 0.02, "highest_filled_level": {"over_the_film's_valence_edge_eV": 3.88, "share_on_the_guest": 0.0}, "lowest_empty_level": {"over_the_film's_valence_edge_eV": 5.92, "share_on_the_guest": 0.0}, "film's_strain_energy_eV": 11.9, "atoms_within_3.6_Å_of_the_guest_xyz": "O 0.93 -1.31 -0.52; O -0.31 1.10 -1.27; O 0.61 0.81 1.50; O -1.42 -0.47 1.04; Si -0.75 0.23 2.68; Si -0.52 0.74 -2.82; Si 1.51 2.19 1.57; Si 1.07 -2.89 -0.46; Si -2.88 -1.16 0.66; O -1.39 -0.63 -2.92; O 2.55 2.11 0.37; O -2.82 -1.53 -0.91; B 3.09 1.62 -0.78"}, "highest_top": {"distance_from_the_lowest_site_Å": 1.6, "film's_bonds_changed_since_then": {"broken": {"Si–O": 1}, "made": {"Si–O": 1}}, "neighbours_Å": "O 1.72, O 1.79, O 1.97", "guest's_Bader_charge_e": 1.84, "cell's_moment_μB": 1.0, "guest's_Hirshfeld_moment_μB": 0.65, "highest_filled_level": {"over_the_film's_valence_edge_eV": 3.6, "share_on_the_guest": 0.6}, "lowest_empty_level": {"over_the_film's_valence_edge_eV": 5.49, "share_on_the_guest": 0.02}, "film's_strain_energy_eV": 10.94, "atoms_within_3.6_Å_of_the_guest_xyz": "O -0.84 -1.42 0.49; O 0.84 -0.19 -1.57; O 1.78 -0.21 0.83; Si 2.61 -1.38 -0.21; O 1.58 -2.64 -0.20; O 1.63 2.41 1.03; Si 2.68 1.17 1.14; Si -2.00 -2.43 0.10; Si 0.59 -0.49 -3.14"}, "hops": [{"top_eV": 1.64, "top_is": "the highest point of a pull or a band, as no saddle converged", "neighbours_at_the_top_Å": "O 1.69, O 1.74, O 1.76, O 1.81", "next_site_eV": 0.32, "neighbours_there_Å": "O 1.69, O 1.71, O 1.80, O 1.82", "guest_moves_Å": 0.2, "film's_largest_move_Å": 2.9}, {"top_eV": 1.8, "neighbours_at_the_top_Å": "O 1.69, O 1.70, O 1.83", "next_site_eV": 1.17, "neighbours_there_Å": "O 1.73, O 1.88, O 1.89", "guest_moves_Å": 1.6, "film's_largest_move_Å": 1.6}, {"top_eV": 2.46, "neighbours_at_the_top_Å": "O 1.72, O 1.79, O 1.97", "next_site_eV": 1.45, "neighbours_there_Å": "O 1.71, O 1.91, O 1.96", "guest_moves_Å": 0.3, "film's_largest_move_Å": 2.7}, {"top_eV": 2.44, "neighbours_at_the_top_Å": "O 2.12, O 2.16", "next_site_eV": 0.95, "neighbours_there_Å": "O 1.95", "guest_moves_Å": 4.1, "film's_largest_move_Å": 1.4, "lesser_sites_passed": 3}, {"top_eV": 1.76, "neighbours_at_the_top_Å": "O 1.79, B 2.24", "next_site_eV": 0.66, "neighbours_there_Å": "O 1.71, O 1.88, B 2.12", "guest_moves_Å": 7.7, "film's_largest_move_Å": 1.6, "lesser_sites_passed": 4}, {"top_eV": 1.4, "neighbours_at_the_top_Å": "O 1.74, O 1.90, B 2.06", "next_site_eV": 1.31, "neighbours_there_Å": "O 1.75, O 1.95, B 2.12", "guest_moves_Å": 1.0, "film's_largest_move_Å": 0.4}], "film's_bonds_changed_at_the_end": {"broken": {"B–O": 1}, "made": {"Si–O": 2}}, "lasting_change_in_the_film_eV": 0.0}}}, "doubts": ["Some of these results are doubtful; see the notes after them."], "notes_on_the_results": {"doubts": ["At the highest top in cell 1, in HSE06 and DD-PBE0, an electron lies in the film, away from the guest.", "In the single step over the highest top in cell 2, one of the film's atoms moves 2.6 Å, and the guest only 0.3 Å. That may be what frees the guest, or a lower chain may avoid it."]}, "run_times": ["further relaxations at one charge, in r²SCAN at the searches' cutoff, in our DFT code, 2 runs (111 atoms): 182 to 267 s each on one H200.", "a stretch of the search for hops, in r²SCAN at the searches' cutoff, in our DFT code, 6 runs (111 atoms): 660 to 2,152 s each on one H200.", "searches for saddles and their ends with a learned potential, and not DFT, 4 runs (111 atoms): 771 to 944 s each on one shared H100.", "saddles from proposed paths, in r²SCAN at the searches' cutoff, in our DFT code, 2 runs (111 atoms): 420 to 562 s each on one H200.", "bands that could complete a lower chain, in r²SCAN at the searches' cutoff, in our DFT code, 2 runs (111 atoms): 137 to 159 s each on one H100.", "single points in r²SCAN, with the search for lower states, in our DFT code, 6 runs (110 to 111 atoms): 315 to 677 s each on 8 vCPUs (AMD EPYC).", "single points in r²SCAN, then r²SCAN+rVV10, then PBEsol, with the search for lower states, in our DFT code, 6 runs (111 atoms): 167 to 320 s each on 8 vCPUs (AMD EPYC, Intel Xeon).", "single points in HSE06, then DD-PBE0, with the search for lower states, in our DFT code, 6 runs (111 atoms): 22 to 47 s each on one H200.", "relaxations of the film with the guest taken out, in r²SCAN at the searches' cutoff, in our DFT code, 2 runs (110 atoms): 424 to 479 s each on 4 vCPUs (AMD EPYC)."]}